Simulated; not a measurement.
{"formula": "BaTiO3", "space_group": "R3m", "property": "a dopant's or impurity's charge states, levels and formation energy", "of": {"defect": "Ga on Ba's site"}, "series": ["Guests on Ba's site in BaTiO3 (R3m)", "Ga on Ba's site in different crystals"], "results": {"r²SCAN": {"method": {"name": "r²SCAN supercell at one k-point, searched from several starting structures in PBEsol, corrected for its size, and set against HSE06's band edges, with the energies of the states that are stable or nearly so from a larger supercell of 130 atoms", "program": "VASP 6.6.1 for the supercells and the alignment of the band edges, and our DFT code for the host's permittivities, gap in HSE06 and competing phases, with our own scripts for the search, the relaxations and the size correction", "known_error": "As it's run here, 16 levels of single donors were 0.12 eV from measured ones on average, or 39% of their mean depth. It gave no value for 4 more, which may be the harder ones. The tests of the method as it's run here weren't blind: the calculation, and our rules for which values count, were refined after results on those cases had been seen, though nothing was fitted to them. With earlier builds and no larger supercell, a blind test missed our pass mark on 20 donors, whose depths were 0.15 eV from measured ones on average (75% of the mean depth). Formation energies were checked only for 8 interstitial 3d metals in Si, and were 0.43 eV (16%) from measured ones on average, and mostly too low.", "formation_energies": "They are VASP's, all raised by 0.02 eV, which is our DFT code's difference from it on single points at a charge of +1, each with its own elements. That is because VASP's PAW files here are lighter. At a charge of −1 the shifted energy still lies about 0.17 eV below our DFT code's."}, "values": {"host_band_gap_in_HSE06_eV": 3.96, "stable_charges": [1, -1], "transition_levels": [{"charges": "+1/-1", "above_valence_band_eV": 2.85, "below_conduction_band_eV": 1.11}], "formation_energy_with_fermi_level_at_valence_band_top_eV": {"+1": -0.64, "0": 2.36, "-1": 5.06}, "formation_energy_with_fermi_level_in_mid_gap_eV": 1.34, "growth_for_these_energies": {"favours_the_defect": "most", "chemical_potentials_from_elements_at_0_K_eV": {"Ga": 0.0, "Ba": -3.36}, "in_equilibrium_with": ["solid GaO from our own calculations", "solid Ba₄Ti₁₃O₃₀ from the Materials Project"]}, "capture_of_a_carrier": {"charge_before": -1, "captures": "hole", "zero_phonon_line_eV": 2.7, "relaxation_energy_eV": 1.74, "mean_phonon_energy_meV": null, "huang_rhys_factor": null, "classical_barrier_to_nonradiative_capture_eV": 0.13, "emission_peak_if_radiative_eV": 0.96, "emission_width_at_300_K_eV": null}}, "bader_charges": {"method": "Bader's partition of r²SCAN's density in our DFT code, on VASP's structures and spins, in units of e. They are usually much smaller than formal charges.", "by_the_cell's_charge": {"+1": {"guest": 1.88, "atom_that_it_replaces": 1.58, "nearest_neighbours": [{"element": "O", "count": 4, "mean_charge": -1.32, "in_the_perfect_crystal": -1.29}]}, "−1": {"guest": 0.78, "atom_that_it_replaces": 1.58, "nearest_neighbours": [{"element": "O", "count": 9, "mean_charge": -1.28, "in_the_perfect_crystal": -1.29}]}}}, "second_code": {"method": "Our DFT code repeated the stable states in r²SCAN as single points on VASP's structures and spins, with its own PAW files and its own energies of the elements. It then searched each for a lower electronic state, with the spin free and the atoms held. The structures, the band edges, any change in a larger supercell and any hydrogen-like estimate are taken from the first calculation, so those aren't checked.", "levels_above_valence_band": {"(+1/−1)": {"VASP_eV": 2.85, "dft_eV": 2.94, "difference_as_percent_of_the_gap": 2.2}}, "formation_energy_from_the_elements_in_mid_gap": {"VASP_eV": 4.67, "dft_eV": 4.69, "difference_as_percent": 0.4}, "search_by_charge": {"+1": "It found no state more than 0.05 eV lower.", "−1": "It found no state more than 0.05 eV lower."}}}, "HSE06": {"method": {"name": "HSE06 supercell at one k-point, with the atoms relaxed from where r²SCAN left them after a search in PBEsol, and corrected for its size, with r²SCAN's changes of energy in a larger supercell of 130 atoms", "program": "Our DFT code, after the semilocal runs in VASP 6.6.1, with our own scripts for the search, the relaxations and the size correction", "known_error": "As it's run here, 19 levels of single donors were 0.10 eV from measured ones on average, or 32% of their mean depth. It gave no value for 1 more, which may be the harder ones. The tests of the method as it's run here weren't blind: the calculation, and our rules for which values count, were refined after results on those cases had been seen, though nothing was fitted to them. With an earlier build of VASP, no larger supercell and the atoms held, a blind test missed our pass mark on 20 donors, whose depths were 0.13 eV from measured ones on average (59% of the mean depth)."}, "values": {"host_band_gap_eV": 4.16, "stable_charges": [1, -1], "transition_levels": [{"charges": "+1/-1", "above_valence_band_eV": 3.02, "below_conduction_band_eV": 1.14}]}, "second_code": {"method": "For a random sample, VASP repeated this study in HSE06 with its own PAW files, from the same structures of r²SCAN's, which it relaxed. It shares the host's gap, the step from the supercell's k-point to the valence-band top, the permittivity and r²SCAN's changes in a larger supercell. It tried only the spins that r²SCAN had, and made no search for a lower state.", "levels_above_valence_band": {"(+1/−1)": {"dft_eV": 3.02, "VASP_eV": 2.93, "difference_as_percent_of_the_gap": -2.1}}, "formation_energy_from_the_elements_in_mid_gap": {"dft_eV": 4.4, "VASP_eV": 4.37, "difference_as_percent": -0.6}}}, "DD-RSH-CAM": {"method": {"name": "DD-RSH-CAM supercell at one k-point, with the atoms relaxed from where r²SCAN left them after a search in PBEsol, and corrected for its size, with r²SCAN's changes of energy in a larger supercell of 130 atoms", "program": "Our DFT code, after the semilocal runs in VASP 6.6.1, with our own scripts for the search, the relaxations and the size correction", "known_error": "As it's run here, 20 levels of single donors were 0.15 eV from measured ones on average, or 50% of their mean depth, and mostly too deep. The tests of the method as it's run here weren't blind: the calculation, and our rules for which values count, were refined after results on those cases had been seen, though nothing was fitted to them. With an earlier build of VASP, no larger supercell and the atoms held, a blind test missed our pass mark on 17 donors, whose depths were 0.19 eV from measured ones on average (79% of the mean depth)."}, "values": {"host_band_gap_eV": 5.19, "stable_charges": [1, -1], "transition_levels": [{"charges": "+1/-1", "above_valence_band_eV": 3.72, "below_conduction_band_eV": 1.47}]}, "second_code": {"method": "For a random sample, VASP repeated this study in DD-RSH-CAM with its own PAW files, from the same structures of r²SCAN's, which it relaxed. It shares the host's gap, the step from the supercell's k-point to the valence-band top, the permittivity and r²SCAN's changes in a larger supercell. It tried only the spins that r²SCAN had, and made no search for a lower state.", "levels_above_valence_band": {"(+1/−1)": {"dft_eV": 3.72, "VASP_eV": 3.6, "difference_as_percent_of_the_gap": -2.2}}}}}, "agreement": "The functionals r²SCAN, HSE06 and DD-RSH-CAM agree that this defect can turn positive (a donor level) or negative (an acceptor level), and that it is stable at a charge of +1 and −1. A level counts here however deep it is, and needn't dope the crystal. The one level that can be compared is (+1/−1): r²SCAN, HSE06 and DD-RSH-CAM put it 72%, 73% and 72% of the way up their gaps, and differ by 1% of the gap. These results aren't independent: the hybrids start from r²SCAN's structures and spins, or from each other's, and try no other charge, and r²SCAN takes HSE06's band edges.", "formation_energy_from_the_elements_in_mid_gap": {"about": "The guest comes from its element at 0 K, and any atom that it replaces returns to its own, so no compound limits their chemical potentials. The Fermi level is in the middle of HSE06's gap, and each method has its own lowest charge there. The elements have r²SCAN's structures and magnetic orders in each method, but for weak moments and moves worth under 0.05 eV, and any change that r²SCAN found in a larger supercell is added in each. Unless it's noted otherwise, the r²SCAN and rev-vdW-DF2 values are VASP's, shifted by our DFT code's difference from it on single points in r²SCAN. The HSE06 value comes from the same code and supercells as its levels, with no dispersion forces. The rev-vdW-DF2 value comes from single points in VASP on r²SCAN's structures and spins, at each charge within 0.5 eV of the lowest in r²SCAN. HSE06's and rev-vdW-DF2's formation energies haven't been checked against measurements.", "r²SCAN": {"program": "VASP, shifted towards our DFT code", "charge": 1, "energy_eV": 4.69}, "HSE06": {"program": "our DFT code", "charge": 1, "energy_eV": 4.4, "by_charge_with_fermi_level_at_valence_band_top_eV": {"+1": 2.32, "−1": 8.36}}, "rev-vdW-DF2": {"program": "VASP, shifted towards our DFT code", "charge": 1, "energy_eV": 4.86}, "agreement": {"on_the_sign": "they agree", "spread_eV": 0.46, "spread_as_percent_of_the_mean_size": 10}}, "explaining_quantities": {"about": "These are for the first supercell, and the charges that came out stable, except those whose energy is only an estimate. Each functional relaxes from the last one's structure, and stops once it's predicted to gain under 8 meV more (16 in r²SCAN, after its first step), so distances may be a few hundredths of an Å off its own minimum, or still the last one's. One k-point can split bonds that should be equal, by as much as 6% for a soft centre in a narrow gap, and so a splitting of that size doesn't show a real distortion. A guest's move off its site may be false too. Orbitals are Kohn–Sham ones at the supercell's one k-point, which misses the band edges, and count from that functional's own valence-band top with no correction for the cell's charge, so they aren't transition levels. The nearest atoms needn't all be bonded.", "host_band_edges_on_r²SCAN's_structure_with_the_mean_potentials_aligned": {"r²SCAN": {"valence_band_top_eV": 0.0, "conduction_band_bottom_eV": 2.83}, "HSE06": {"valence_band_top_eV": -0.73, "conduction_band_bottom_eV": 3.23}}, "host_static_permittivity_in_r²SCAN_principal_values": [23.8, 46.5, 46.5], "r²SCAN": {"moments_and_shares": "within VASP's atomic spheres", "nearest_atoms_of_the_replaced_atom_Å": {"O": [2.79, 2.8, 2.8, 2.84, 2.84, 2.84, 2.84, 2.84, 2.84, 2.91, 2.91, 2.91]}, "by_charge": {"+1": {"nearest_atoms_Å": {"O": [1.91, 1.91, 1.92, 1.92, 3.2, 3.21, 3.22], "Ba": [2.95], "Ti": [3.05, 3.05, 3.06, 3.07]}, "guest_off_its_site_Å": 1.28, "largest_move_of_a_host_atom_Å": 0.26, "the_cell's_moment_μB": 0, "highest_filled_orbital": {"eV": -0.15, "percent_on_the_guest": 0}, "lowest_empty_orbital": {"eV": 2.72, "percent_on_the_guest": 0}}, "-1": {"nearest_atoms_Å": {"O": [2.51, 2.61, 2.66, 2.75, 2.8, 2.82, 2.97, 3.01, 3.04, 3.1, 3.12, 3.19]}, "guest_off_its_site_Å": 0.32, "largest_move_of_a_host_atom_Å": 0.25, "the_cell's_moment_μB": 0, "highest_filled_orbital": {"eV": 0.81, "percent_on_the_guest": 48}, "lowest_empty_orbital": {"eV": 2.93, "percent_on_the_guest": 0}}}}, "HSE06": {"moments_and_shares": "Hirshfeld's and Voronoi's, in our DFT code", "nearest_atoms_of_the_replaced_atom_Å": {"O": [2.77, 2.77, 2.77, 2.84, 2.84, 2.84, 2.84, 2.84, 2.85, 2.93, 2.94, 2.94]}, "by_charge": {"+1": {"nearest_atoms_Å": {"O": [1.9, 1.9, 1.91, 1.91, 3.24, 3.26, 3.26], "Ba": [2.95], "Ti": [3.03, 3.05, 3.05, 3.1]}, "guest_off_its_site_Å": 1.32, "largest_move_of_a_host_atom_Å": 0.24, "the_cell's_moment_μB": 0, "highest_filled_orbital": {"eV": -0.13, "percent_on_the_guest": 0}, "lowest_empty_orbital": {"eV": 4.16, "percent_on_the_guest": 0}}, "-1": {"nearest_atoms_Å": {"O": [2.46, 2.63, 2.68, 2.74, 2.8, 2.81, 3.01, 3.02, 3.05, 3.1, 3.14, 3.23]}, "guest_off_its_site_Å": 0.35, "largest_move_of_a_host_atom_Å": 0.33, "the_cell's_moment_μB": 0, "highest_filled_orbital": {"eV": 1.17, "percent_on_the_guest": 49}, "lowest_empty_orbital": {"eV": 4.42, "percent_on_the_guest": 0}}}}, "DD-RSH-CAM": {"moments_and_shares": "Hirshfeld's and Voronoi's, in our DFT code", "nearest_atoms_of_the_replaced_atom_Å": {"O": [2.77, 2.77, 2.77, 2.84, 2.84, 2.84, 2.84, 2.84, 2.85, 2.93, 2.94, 2.94]}, "by_charge": {"+1": {"nearest_atoms_Å": {"O": [1.89, 1.89, 1.89, 1.9, 3.24, 3.26, 3.27], "Ba": [2.95], "Ti": [3.02, 3.04, 3.05, 3.09]}, "guest_off_its_site_Å": 1.34, "largest_move_of_a_host_atom_Å": 0.26, "the_cell's_moment_μB": 0, "highest_filled_orbital": {"eV": -0.14, "percent_on_the_guest": 0}, "lowest_empty_orbital": {"eV": 5.21, "percent_on_the_guest": 0}}, "-1": {"nearest_atoms_Å": {"O": [2.44, 2.61, 2.66, 2.75, 2.79, 2.82, 3.03, 3.03, 3.06, 3.12, 3.17, 3.25]}, "guest_off_its_site_Å": 0.37, "largest_move_of_a_host_atom_Å": 0.33, "the_cell's_moment_μB": 0, "highest_filled_orbital": {"eV": 1.55, "percent_on_the_guest": 53}, "lowest_empty_orbital": {"eV": 5.45, "percent_on_the_guest": 0}}}}}, "structure": {"host": {"relaxed_in": "r²SCAN", "relaxed_by": "our DFT code", "cell": {"a": 5.68, "c": 6.994}, "sites": [["Ba", "3a", 0, 0, 0], ["Ti", "3a", 0, 0, 0.4865], ["O", "9b", 0.1634, 0.8366, 0.3496]], "starting_structure": "a measured one from the Crystallography Open Database"}, "defect_in_r²SCAN": {"supercell_vectors_Å": [[-5.68, 6.558, -4.663], [2.84, 8.198, 4.663], [5.68, 6.558, -4.663]], "the_16_nearest_atoms_from_the_guest_by_charge_Å": {"+1": [["O", 1.67, 0.54, 0.75], ["O", 0.38, -1.72, 0.76], ["O", -0.92, -0.98, -1.37], ["O", 0.38, 1.27, -1.39], ["Ba", 2.08, -1.19, -1.73], ["Ti", 2.03, 2.24, -0.45], ["Ti", 2.01, -1.19, 1.97], ["Ti", -0.94, -2.88, -0.46], ["Ti", -0.92, 0.53, -2.88], ["O", 0.47, 3.07, 0.8], ["O", -2.42, 1.39, -1.59], ["O", -2.42, -1.95, 0.81], ["O", 0.47, -0.27, 3.17], ["O", 3.26, -1.89, 0.77], ["O", 3.27, 1.36, -1.52], ["O", 0.46, -3.52, -1.52]], "-1": [["O", 2.5, 0.05, 0.12], ["O", 1.08, -2.38, 0.07], ["O", 1.1, 0.9, -2.26], ["O", -0.31, -1.52, -2.27], ["O", 1.1, -0.73, 2.47], ["O", 1.11, 2.59, 0.12], ["O", -1.76, -2.38, 0.11], ["O", -1.76, 0.94, -2.25], ["O", -0.31, 1.79, 2.44], ["O", -1.76, -0.75, 2.44], ["O", -1.76, 2.58, 0.08], ["O", -3.18, 0.07, 0.11], ["Ti", 2.64, -1.49, 1.22], ["Ti", -0.18, 0.05, -3.34], ["Ti", 2.65, 1.79, -1.12], ["Ti", -0.19, -3.22, -1.04]]}}}, "notes": {"on all the methods": ["Charges from +1 to −1 were calculated, in a supercell of 60 atoms whose images lie 9.8 Å apart. There, at one mean-value k-point, away from Γ, VASP relaxed 48 defect structures with PBEsol, and then, with r²SCAN, the best at each charge that the defect held. A relaxation stops, often at its first step in the second functional, once it is predicted to gain under 4 meV more in the first or 8 meV in the second (16 after its first step), and that gain is counted. One that runs out of steps may have up to 50 meV left. The size correction (after Kumagai and Oba) uses a static permittivity of 24 to 47 by axis. Of the structures in PBEsol, 28 began from random distortions, at charges of +1, 0 and −1. Where PBEsol left other forms near the best there, the lowest few were relaxed in r²SCAN too. Last, two in PBEsol began from the best structure of a nearby charge. That stage found no clearly lower state that is counted. Since the first supercell's size can decide between close structures, one more of them, at a charge of −1, was relaxed in r²SCAN in a larger one too. No clearly lower state came of that.", "Only the nearest neighbours are listed, so longer bonds may be left out.", "Every value leaves out spin–orbit coupling, which in r²SCAN hardly changes the host's gap.", "The host was relaxed with its symmetry kept. On a coarser k-mesh that both codes took, VASP's gap with the supercell's PAW files differs from our DFT code's in HSE06 by −0.079 eV (−2.0%), and in DD-RSH-CAM by −0.089 eV (−1.8%). The conduction-band bottom is set by our DFT code's gap, so depths below it from VASP's cells would change by as much against VASP's own.", "DD-RSH-CAM's share of exact exchange comes from the electronic permittivity in r²SCAN, and wasn't made self-consistent. Fitted to the screening in the random-phase approximation on r²SCAN's bands, its inverse range is 1.46 Å⁻¹.", "The search can still miss a lower structure. In 91 settled defects of a random sample, twelve further random starting structures at each charge that they held lowered the least energy at some Fermi level by over 0.1 eV in 11, in r²SCAN's first supercell. The median of those falls was 0.4 eV (17% of the gap), and the largest 1.9 eV. Counting unstable charges too, 27 of 424 states fell by over 0.1 eV. This record's values include no such further random structures.", "To scale any error here, 0.1 eV is 2.5% of this crystal's gap in HSE06. The tests and other runs of ours that the methods' notes cite mostly used earlier builds of the programs."], "on r²SCAN": ["Aligned by the mean electrostatic potential, HSE06's valence-band top lies 0.73 eV below r²SCAN's, and its conduction-band bottom 0.41 eV above r²SCAN's, whose gap is 2.83 eV with the supercell's settings. Unless it is said below, a deep level stays put while those edges move, so its depth changes by that edge's shift.", "With r²SCAN, VASP also relaxed the states that are stable or nearly so in a larger supercell, of 130 atoms whose images lie 12.7 Å apart, and corrected them likewise. That changed their energies by +0.02 eV at +1, +0.07 eV at 0 and −0.01 eV at −1. The results include those changes, while the structures and the relaxation that follows a capture are the first cell's. Any other charge takes the change of the nearest one that was repeated. Counting from the valence-band top, the first cell alone gave (+1/−1) at 2.87 eV.", "The level (+1/−1) takes more than one electron at once (negative U), and there the charge 0 lies 0.15 eV higher.", "At a charge of +1, it has 4 O at 1.92 Å, where Ba had 12 O at 2.78 to 2.93 Å (of which 8 O are now 3.20 to 3.94 Å away), and lies 1.3 Å off the site. At a charge of −1, it has 10 O at 2.51 to 3.10 Å, where Ba had 12 O at 2.78 to 2.93 Å (of which 2 O are now 3.12 to 3.19 Å away), and lies 0.3 Å off the site.", "At a charge of −1 the defect can capture a hole from the valence-band top, which frees 2.70 eV. The atoms then move, by 6.0 amu^½ Å in mass-weighted distance, and give 1.74 eV to phonons, so the emission peaks at 0.96 eV. Of that relaxation, 0.33 eV is the correction for the cell's size, mostly for the ions' polarisation beyond it. The motion and its forces are only those within the cell. The two states' parabolas cross 0.13 eV up, which is the classical barrier to capture without light. Any error in HSE06's gap passes into these energies. This capture is at the level (0/−1), 2.70 eV above the valence-band top and 1.26 eV below the conduction-band bottom. That isn't among the levels above, since the state at a charge of 0 misses being stable by 0.15 eV where it comes nearest. In that state, with one unpaired electron and 58% of the atoms' spin on one Ga, it has 5 O at 2.03 to 3.02 Å, where Ba had 12 O at 2.78 to 2.93 Å (of which 7 O are now 3.07 to 3.66 Å away), and lies 0.9 Å off the site. With the atoms held, the captured hole's level lies near its band as the supercell's own run has that, which needn't be at the edge from which these energies count. So it may be mixed with that band's states, which would weaken the forces, and the phonons' energy, the Huang–Rhys factor and any emission's width aren't settled. The hole is taken from its band's edge, though by this method it first traps itself in this crystal, by 0.28 eV, which would lower the zero-phonon line by as much. In our tests of an earlier version of this method in GaN, emission peaks were 0.15 to 0.9 eV too low, or 4 to 26% of its gap.", "O₂ is taken as no richer than at 1000 K and 1 bar, and all else is at 0 K. With the Fermi level less than 0.64 eV above the valence-band top its energy is below zero, so it would form until it had pushed the Fermi level back.", "In such a compound of Ti, HSE06's gap may be too wide as well as too narrow, and the levels' depths err with it. The edges' error also passes into the formation energies of charged states, and of those with a shallow or localised carrier.", "The chemical potentials rest on energies at 0 K in r²SCAN, by our DFT code, of the elements, the host and any competing phases, each relaxed within its symmetry and searched for lower magnetic states in small cells. Those phases were picked from lists of known and predicted crystals by earlier calculations and learned potentials' estimates, so one may have been missed. Unmeasured cells that seem to be only the host with a little of the guest weren't counted.", "The formation energy depends only on the difference between the two chemical potentials, and other pairs may give the same.", "The potentials depend on a compound of which our lists have no measured structure. If it isn't really so stable, the defect would usually cost less."], "on HSE06": ["Our DFT code then relaxed the perfect cell and three of the defect's structures in HSE06, on the same lattice. The perfect cell's atoms moved by up to 0.04 Å, which gained 0.24 eV, and the defect's structures were given the same moves beforehand. The valence-band top and the gap of 4.16 eV are HSE06's by our DFT code for the crystal's own cell, whose atoms were relaxed likewise, but on a k-mesh and with its symmetry kept. That widened the gap by 0.20 eV.", "At each structure's end our DFT code searched for a lower electronic state, with the net spin free. The atoms were held in that search, so it can miss a state that is lower only once they have moved. For the states that count it found none more than 0.03 eV lower.", "With r²SCAN, VASP also relaxed the states that are stable or nearly so in a larger supercell, of 130 atoms whose images lie 12.7 Å apart, and corrected them likewise. That changed their energies by +0.02 eV at +1, +0.07 eV at 0 and −0.01 eV at −1. HSE06 wasn't run in that cell, and its energies at those charges are given the same changes. Any other charge takes the change of the nearest one that was repeated.", "As the Fermi level rises through the gap, the defect's charge goes from +1 to −1. (+1/−1) lies 3.02 eV above the valence-band top and 1.14 eV below the conduction-band bottom. It takes more than one electron at once (negative U), and there the charge 0 lies 0.33 eV higher.", "Counting from the valence-band top, the study from r²SCAN's energies, in HSE06's gap of 3.96 eV on r²SCAN's structure, has (+1/−1) at 2.85 eV.", "At a charge of +1, it has 4 O at 1.90 Å, where Ba had 12 O at 2.75 to 2.95 Å (of which 8 O are now 3.24 to 3.98 Å away), and lies 1.3 Å off the site. At a charge of −1, it has 8 O at 2.46 to 3.14 Å, where Ba had 12 O at 2.75 to 2.95 Å (of which 4 O are now 3.02 to 3.23 Å away), and lies 0.4 Å off the site.", "The defect's own relaxation in HSE06 gained 0.08 eV at +1, 0.20 eV at 0 and 0.28 eV at −1.", "The following capture's numbers are only for information, and aren't settled, since one of its two states isn't counted as stable. At a charge of −1 the defect can capture a hole from the valence-band top, which frees 2.69 eV. The atoms then move, by 6.8 amu^½ Å in mass-weighted distance, and give 1.87 eV to phonons, so the emission peaks at 0.81 eV. Of that relaxation, 0.35 eV is the correction for the cell's size, mostly for the ions' polarisation beyond it. The motion and its forces are only those within the cell. By the forces that set off that motion, the phonons' mean energy is 29 meV, and so the Huang–Rhys factor is 65. That makes the band 0.55 eV wide at half its height in the cold, and 0.77 eV at 300 K. The two states' parabolas cross 0.09 eV up, which is the classical barrier to capture without light. Any error in HSE06's gap passes into these energies. This capture is at the level (0/−1), 2.69 eV above the valence-band top and 1.47 eV below the conduction-band bottom. That isn't among the levels above, since the state at a charge of 0 misses being stable by 0.33 eV where it comes nearest. In that state, with one unpaired electron and 54% of the atoms' spin on one Ga, it has 5 O at 2.04 to 3.09 Å, where Ba had 12 O at 2.75 to 2.95 Å (of which 7 O are now 3.11 to 3.71 Å away), and lies 1.0 Å off the site.", "In such a compound of Ti, HSE06's gap may be too wide as well as too narrow, and the levels' depths err with it."], "on DD-RSH-CAM": ["Our DFT code then relaxed the perfect cell and three of the defect's structures in DD-RSH-CAM, on the same lattice. The perfect cell's atoms moved by up to 0.04 Å, which gained 0.33 eV, and the defect's structures were given the same moves beforehand. The valence-band top and the gap of 5.19 eV are DD-RSH-CAM's by our DFT code for the crystal's own cell, whose atoms were relaxed likewise, but on a k-mesh and with its symmetry kept. That widened the gap by 0.26 eV. DD-RSH-CAM's share of exact exchange falls from 100% at short range to 19% at long range, which is the inverse of the crystal's electronic permittivity, and is half way between at 0.3 Å. Where a band edge is made of d levels whose shell isn't full, DD-RSH-CAM's gap can be far too wide: by 1 to 3 eV in the monoxides from MnO to NiO (Liu et al., 2020, J. Phys.: Condens. Matter 32, 015502). In our tests it is 0.7 eV too wide in TiO₂, whose shell is empty, and in LiCoO₂, whose cobalt has no moment, it is 6.5 eV where HSE06 gives 4.2.", "At each structure's end our DFT code searched for a lower electronic state, with the net spin free. The atoms were held in that search, so it can miss a state that is lower only once they have moved. For the states that count it found none more than 0.03 eV lower.", "With r²SCAN, VASP also relaxed the states that are stable or nearly so in a larger supercell, of 130 atoms whose images lie 12.7 Å apart, and corrected them likewise. That changed their energies by +0.02 eV at +1, +0.07 eV at 0 and −0.01 eV at −1. DD-RSH-CAM wasn't run in that cell, and its energies at those charges are given the same changes. Any other charge takes the change of the nearest one that was repeated.", "As the Fermi level rises through the gap, the defect's charge goes from +1 to −1. (+1/−1) lies 3.72 eV above the valence-band top and 1.47 eV below the conduction-band bottom. It takes more than one electron at once (negative U), and there the charge 0 lies 0.32 eV higher.", "Counting from the valence-band top, the study from r²SCAN's energies, in HSE06's gap of 4.0 eV, has (+1/−1) at 2.85 eV. That puts (+1/−1) 1.11 eV below HSE06's conduction-band bottom.", "At a charge of +1, it has 4 O at 1.89 Å, where Ba had 12 O at 2.75 to 2.96 Å (of which 8 O are now 3.24 to 4.00 Å away), and lies 1.3 Å off the site. At a charge of −1, it has 7 O at 2.44 to 3.03 Å, where Ba had 12 O at 2.75 to 2.96 Å (of which 5 O are now 3.03 to 3.25 Å away), and lies 0.4 Å off the site.", "The defect's own relaxation in DD-RSH-CAM gained 0.12 eV at +1, 0.28 eV at 0 and 0.38 eV at −1.", "The following capture's numbers are only for information, and aren't settled, since one of its two states isn't counted as stable. At a charge of −1 the defect can capture a hole from the valence-band top, which frees 3.40 eV. The atoms then move, by 6.7 amu^½ Å in mass-weighted distance, and give 2.01 eV to phonons, so the emission peaks at 1.39 eV. Of that relaxation, 0.37 eV is the correction for the cell's size, mostly for the ions' polarisation beyond it. The motion and its forces are only those within the cell. By the forces that set off that motion, the phonons' mean energy is 31 meV, and so the Huang–Rhys factor is 66. That makes the band 0.59 eV wide at half its height in the cold, and 0.80 eV at 300 K. The two states' parabolas cross 0.24 eV up, which is the classical barrier to capture without light. Any error in DD-RSH-CAM's gap passes into these energies. This capture is at the level (0/−1), 3.40 eV above the valence-band top and 1.79 eV below the conduction-band bottom. That isn't among the levels above, since the state at a charge of 0 misses being stable by 0.32 eV where it comes nearest. In that state, with one unpaired electron and 55% of the atoms' spin on one Ga, it has 5 O at 2.03 to 3.10 Å, where Ba had 12 O at 2.75 to 2.96 Å (of which 7 O are now 3.11 to 3.72 Å away), and lies 1.0 Å off the site."]}, "run_times": ["HSE06 single point, with a search for lower states, in our DFT code, 2 runs (60 atoms): 331 to 482 s each on 8 vCPUs (AMD EPYC, Intel Xeon).", "HSE06 relaxation, with a search for lower states, in our DFT code, 4 runs (60 atoms): 449 to 791 s each on 8 vCPUs (AMD EPYC, Intel Xeon).", "HSE06 band edges of the host in our DFT code (5 atoms): 7 s on 16 vCPUs (AMD EPYC).", "HSE06 relaxation of the host's own cell in our DFT code (5 atoms): 13 s on 8 vCPUs (AMD EPYC).", "HSE06 band edges of the host in our DFT code (5 atoms): 16 s on 8 vCPUs (Intel Xeon).", "DD-RSH-CAM single point, with a search for lower states, in our DFT code, 2 runs (60 atoms): 659 to 670 s each on 8 vCPUs (Intel Xeon).", "DD-RSH-CAM relaxation, with a search for lower states, in our DFT code, 4 runs (60 atoms): 395 to 1,328 s each on 8 vCPUs (AMD EPYC).", "DD-RSH-CAM band edges of the host in our DFT code (5 atoms): 13 s on 16 vCPUs (AMD EPYC).", "DD-RSH-CAM relaxation of the host's own cell in our DFT code (5 atoms): 23 s on 8 vCPUs (AMD EPYC).", "DD-RSH-CAM band edges of the host in our DFT code (5 atoms): 83 s on 8 vCPUs (Intel Xeon).", "HSE06 single point of a reference in our DFT code, 2 runs (1 to 4 atoms): 19 to 37 s each on 8 vCPUs (AMD EPYC).", "r²SCAN single point, with a search for lower states, in our DFT code, 3 runs (60 atoms): 38 to 91 s each on 8 vCPUs (AMD EPYC, Intel Xeon).", "r²SCAN single point of a reference in our DFT code, 2 runs (1 to 4 atoms): 2 to 4 s each on 8 vCPUs (AMD EPYC)."]}